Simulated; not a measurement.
{"formula": "Ca2IrPdN", "space_group": "P4/mmm", "property": "relaxed structure and formation energy", "method": {"name": "r²SCAN", "program": "our DFT code", "known_error": "On compounds other than oxides and halides in our tests, it missed measured formation enthalpies by 0.06 eV per atom and volumes by 1.6% on average. Its competing phases and elements may have used any of our builds. Put on one zero, their energies agreed within 0.13 meV per atom in nine of ten, but about one magnetic run in fifty ended in another state."}, "notes": ["A learned potential took the relaxation's first steps, and DFT finished it. No distortion of lower symmetry was looked for, except any that an order of spins or orbitals brings, so the crystal may be unstable against one.", "The values with spin–orbit coupling rest on a further run, with no atom moved. All the others leave it out. In our tests on six compounds, our DFT code and VASP differed by 0.01 eV per atom on average in the coupling's effect on the formation energy.", "The hull is built from a list of measured and predicted phases of these elements, in the same method. Most of those were relaxed by a learned potential and then loosely by DFT, which in a few left the potential's cell as it was.", "In our tests the cohesive energies of 22 transition metals missed by 0.4 eV per atom on average, and a compound carries its elements' errors in proportion.", "The states at the Fermi level are averaged over about 0.1 eV.", "Our list of phases has no other structure of this formula, so none was compared."], "structure": {"cell": {"a": 5, "c": 3.725}, "sites": [["Ca", "2e", 0, 0.5, 0.5], ["Ir", "1a", 0, 0, 0], ["Pd", "1c", 0.5, 0.5, 0], ["N", "1b", 0, 0, 0.5]], "relaxed_in": "r²SCAN", "before_relaxation": {"source": "a calculated one from the Alexandria database", "space_group": "P4/mmm", "cell": {"a": 5.059, "c": 3.751}, "sites": [["Ca", "2e", 0, 0.5, 0.5], ["Ir", "1a", 0, 0, 0], ["Pd", "1c", 0.5, 0.5, 0], ["N", "1b", 0, 0, 0.5]]}}, "values": {"formation_energy_eV_per_atom": -0.714, "energy_above_hull_meV_per_atom": 47, "cohesive_energy_eV_per_atom": 4.75, "band_gap_eV": 0.0, "states_at_fermi_level_per_eV_per_atom": 0.32, "unenhanced_sommerfeld_coefficient_mJ_per_K2_per_mol_of_atoms": 0.75, "density_g_per_cm3": 7.01, "volume_Å3_per_atom": 18.62, "magnetic_order": "none", "formation_energy_with_spin_orbit_eV_per_atom": -0.704, "band_gap_with_spin_orbit_eV": 0.0, "states_at_fermi_level_with_spin_orbit_per_eV_per_atom": 0.33, "dimensions_of_bonding": 3, "is_polar": false, "nearest_neighbours_Å": {"Ir–N": 1.86, "Ca–N": 2.5, "Ca–Pd": 3.12}, "neighbours": {"Ca": "2 N at 2.50 Å (180° apart), 4 Ir at 3.12 Å and 4 Pd at 3.12 Å", "Ir": "2 N at 1.86 Å (180° apart), 8 Ca at 3.12 Å and 4 Pd at 3.54 Å", "Pd": "8 Ca at 3.12 Å and 4 Ir at 3.54 Å", "N": "2 Ir at 1.86 Å (180° apart) and 4 Ca at 2.50 Å [NIr₂Ca₄ octahedron]"}, "shortest_distances_of_other_pairs_Å": {"Ca–Ca": 3.54, "Ir–Ir": 3.73, "Pd–Pd": 3.73}, "lowest_mixture_of_other_formulas": [{"formula": "CaPd2", "space_group": "Fd-3m", "share_of_atoms": 0.3, "formation_energy_eV_per_atom": -0.716, "structure_is_from": "the Materials Project"}, {"formula": "CaIrN", "space_group": "P4_2/mmc", "share_of_atoms": 0.3, "formation_energy_eV_per_atom": -0.755, "structure_is_from": "OQMD"}, {"formula": "Ca3N2", "space_group": "Ia-3", "share_of_atoms": 0.25, "formation_energy_eV_per_atom": -0.953, "structure_is_from": "the Materials Project"}, {"formula": "CaIr2", "space_group": "P6_3/mmc", "share_of_atoms": 0.15, "formation_energy_eV_per_atom": -0.545, "structure_is_by_analogy": true}], "energy_above_that_mixture_meV_per_atom": 47}, "notes_on_the_results": {"notes": ["The formation energy is relative to fcc Ca, fcc Ir, fcc Pd (ferromagnetic in r²SCAN, unlike the real metal; the moments lower that metal by about 10 meV per Pd atom) and N₂ molecules.", "No lower state came from starting with parallel or opposed spins."]}, "run_times": {"relaxation_and_ground_state": ["The learned potential PET-MAD, first guess at the structure, which DFT may not use (5 atoms): 11 s on 4 vCPUs (AMD EPYC).", "Our DFT code, r²SCAN single point, 12 runs: from 6 s (5 atoms, 350 k-points, light settings) to 20 s (10 atoms, 180 k-points, spin-polarised, light settings) on 4 vCPUs (AMD EPYC), summing to 2.4 min.", "Our DFT code, r²SCAN relaxation (5 atoms, 384 k-points, 5 steps): 12 s on 4 vCPUs (AMD EPYC).", "Our DFT code, r²SCAN single point with band energies (5 atoms, 448 k-points, bands at 228 k-points): 12 s on 4 vCPUs (AMD EPYC).", "Our DFT code, r²SCAN single point with density of states (5 atoms, 250 k-points, 2,000-point k-mesh for the density of states): 13 s on 4 vCPUs (AMD EPYC).", "Our DFT code, r²SCAN+SOC single point with density of states (5 atoms, 250 k-points, 2,000-point k-mesh for the density of states): 13 s on 16 vCPUs (AMD EPYC).", "Together these used 16 vCPU-minutes."]}}